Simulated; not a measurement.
{"formula": "Sr2Zr7O16", "space_group": "R-3", "property": "Bader charges", "method": {"name": "r²SCAN, with Bader's analysis of the density", "program": "our DFT code", "known_error": "In our tests on over 100 crystals, our DFT code's and VASP's mean charges of an element differed by 0.01 e in the median, and by about 0.3 e at most, in perchlorates, where our DFT code's match a calculation with all the electrons."}, "notes": ["A Bader charge is not an oxidation state: in a salt it's usually smaller, and in an alloy it also counts how the atoms share the space.", "Our own script averages the atoms' charges, and gives any maximum of the density on a bond between two like atoms of a non-metal or metalloid to those atoms.", "The remaining notes are on the crystal's structure and ground state.", "The gap in r²SCAN is typically 20 to 30% too narrow, by our tests."], "structure": {"cell": {"a": 6.417, "c": 26.834}, "sites": [["Sr", "6c", 0, 0, 0.3335], ["Zr", "3a", 0, 0, 0], ["Zr", "18f", 0.0016, 0.3715, 0.885], ["O", "6c", 0, 0, 0.2368], ["O", "6c", 0, 0, 0.4283], ["O", "18f", 0.0056, 0.2802, 0.9577], ["O", "18f", 0.0134, 0.2898, 0.1367]], "relaxed_in": "r²SCAN", "starting_structure": "a calculated one from the Materials Project"}, "values": {"mean_charges_e": {"Sr": 1.62, "Zr": 2.68, "O": -1.37}, "mean_basin_volumes_Å3": {"Sr": 16.1, "Zr": 10.1, "O": 13.5}}, "ground_state": {"method": "r²SCAN", "program": "our DFT code", "energy_above_hull_meV_per_atom": 0, "magnetic_order": "none"}, "run_times": {"this_property": ["Our DFT code, r²SCAN single point with Bader charges (25 atoms, 196 k-points): 10 s on 16 vCPUs (AMD EPYC)."]}}